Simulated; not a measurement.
{"title": "Ge₂H₆(g) → GeH₃* + GeH₃*, at the two atoms of one dimer (bare Ge and bare Sn) on otherwise H-covered Ge(001)-2×1", "sort": "dissociative adsorption", "process": "epitaxy on Ge from the vapour, or its doping, pretreatment or contamination", "equation": "Ge₂H₆(g) → GeH₃* + GeH₃*", "surface": "H-covered Ge(001)-2×1: rows of dimers, eight to a cell. Each dangling bond bears H, except at the reacting site. The site is the two atoms of one dimer (Ge and Sn), which are bare. What it costs to uncover a site isn't counted. In the equation, * marks a group on the surface.", "molecules": ["digermane"], "series": [{"series": "dissociative adsorption, as the site's atoms change (reaction: Ge₂H₆(g) → GeH₃* + GeH₃*; crystal: Ge; face: (001)-2×1; cover of the other sites: H; site: the two atoms of one dimer)", "what_changes": "the site's atoms", "here": "at the two atoms of one dimer (bare Ge and bare Sn)"}, {"series": "dissociative adsorption, as the reaction changes (crystal: Ge; face: (001)-2×1; cover of the other sites: H; at the two atoms of one dimer (bare Ge and bare Sn))", "what_changes": "the reaction", "here": "Ge₂H₆(g) → GeH₃* + GeH₃*"}, {"series": "dissociative adsorption, as the site changes (reaction: Ge₂H₆(g) → GeH₃* + GeH₃*; crystal: Ge; face: (001)-2×1; cover of the other sites: H; site's atoms: Ge and Sn)", "what_changes": "the site", "here": "at the two atoms of one dimer (bare Ge and bare Sn)"}], "method": {"slab": "The slab has 7 atomic layers, and was built at the bulk's r²SCAN+rVV10 lattice constants. Its lowest two layers are held, as is the underside's ending of H. The top's reconstruction and cover were chosen, and weren't tested against others. For this record DFT relaxed all but the 64 held atoms of the slab's 158 (SnGe₁₁₁H₄₆), in a periodic cell of 16.00 by 16.00 Å at 90° (2.56 nm²) that is 27.5 Å high.", "dft": "Plane-wave PAW DFT in our DFT code, with a cutoff of 510 eV (around which the plane waves fade out), the single k-point (0.25, 0.25), Gaussian smearing of 0.02 eV and a dipole correction. Each gas is one molecule in a box, at the same cutoff. Structures were converged on r²SCAN+rVV10's own forces, to 0.03 eV/Å unless a doubt says otherwise, by our optimiser, in which a learned potential only chooses the next point. Each energy is then a single point with a search for lower electronic states, magnetic ones included. The values in HSE06-D3(BJ), rev-vdW-DF2 and RPBE are such single points on r²SCAN+rVV10's structures, and not those methods' own minima or saddles. RPBE has no dispersion term, so can put a state that dispersion binds, as it does a large adsorbed molecule, far too high.", "search": "Paths were searched with the potential PET-MAD (PET-MAD-S 1.6, learned from r²SCAN without spin), with D3(BJ) added. From 2 choices of reacting atoms it relaxed 101 poses with the bonds half made, tried to climb from 20 of them to saddles, and drove the bonds from 10 other starts, and found 8 paths, repeats included. The choices were of these sorts: GeH₃ goes to the Ge atom and GeH₃ to the Sn atom; GeH₃ goes to the Sn atom and GeH₃ to the Ge atom. 2 of the lowest paths were then tried in DFT. The record gives one that runs downhill from the gas if there is one, and otherwise the lowest, preferring those without side reactions. Each saddle has a negative curvature in DFT, and was followed down on both sides. A lower path, or another reaction altogether, may exist. Any barrier between the gas and the path's start wasn't searched for in DFT.", "clusters": "A value “on a cluster” is the slab's in HSE06-D3(BJ), plus the named method's less HSE06-D3(BJ)'s on H18Ge10Sn, which is cut from each structure around the reacting atoms, with H on its 12 cut bonds. A gas is its own cluster. Those runs are our DFT code's, all-electron and scalar-relativistic, with the functionals in x2c-TZVPPall with added diffuse functions, and with no counterpoise correction. Whatever the cluster leaves out, such as most of a molecule's binding by dispersion, stays the hybrid's. As a test of the cut, the change from r²SCAN+rVV10 to HSE06-D3(BJ) in the barrier differs by 0.08 eV between cluster and slab, or 7% of that value.", "zero_point_terms": "They are harmonic, from the vibrations of 14 atoms at and around the reacting bonds, with all the others held. Each is for r²SCAN+rVV10's own states, and needn't suit a method whose value is between others.", "warnings": "The optimiser's points go through the program's interface for dynamics, which can warn of a trajectory's energy whenever the search jumps to an unrelated structure. A real change of electronic state at a given structure shows against its single point, and is then listed as a doubt."}, "known_errors": ["This sort of step missed our check against measurements. Against 3 measured activation energies of hydrides' and HCl's sticking on Si(001) and Ge(001), with zero-point terms added and the lowest of our mechanisms for each, r²SCAN+rVV10 was off by 0.33 eV on average (98% of their mean size), and too low in each. On the same structures the error was 0.26 eV (77%) in HSE06-D3(BJ), 0.21 eV (62%) in rev-vdW-DF2, 0.19 eV (57%) in RPBE. An apparent activation energy of sticking is only a rough measure of the saddle's energy from the gas.", "In 94 random steps of this kind, a second search with two to four times the tries found a path more than 0.1 eV lower, or one with no barrier, in 6, where barriers averaged 1.0 eV. Six slower ones hadn't ended, and neither search can find a mechanism that wasn't among its routes.", "On our structures, mostly of non-metals, VASP's single points repeated 133 of r²SCAN+rVV10's barriers to 0.008 eV on average (1% of their mean size), and 159 reaction energies to 0.012 eV (1%). A finer k-mesh moved such values by under 0.01 eV on average (under 1%), and by 0.17 eV at most.", "Energies are electronic ones, extrapolated to no smearing, with no zero-point, thermal or entropy terms and no spin–orbit coupling. They hold for this slab and coverage, and the slab's size wasn't varied for this case."], "doubts": ["Some of these results are doubtful; see the notes after them."], "reacting_bonds": {"site_and_mechanism": "GeH₃ goes to the Sn atom and GeH₃ to the Ge atom", "bonds_to_form": ["Ge159–Sn12", "Ge160–Ge11"], "bonds_to_break": ["Ge159–Ge160"]}, "outcome": "One saddle was found on the path.", "values": [{"quantity": "barrier", "definition": "The energy of the saddle less that of the adsorbed complex. The path itself starts 0.09 eV above the latter, and no barrier between those two was calculated.", "eV": {"r²SCAN+rVV10": 1.15, "HSE06-D3(BJ)": 1.23, "rev-vdW-DF2": 1.15, "RPBE": 0.98, "ωB97M-V on a cluster": 1.4}, "agreement": "The slab's 3 methods with dispersion span 0.08 eV, or 7% of r²SCAN+rVV10's value.", "zero_point_term_to_add_eV": {"r²SCAN+rVV10": -0.07}}, {"quantity": "saddle's energy from the gas", "definition": "The energy of the saddle less that of the reactants apart. It's negative where the saddle lies below the gas's level.", "eV": {"r²SCAN+rVV10": 0.58, "HSE06-D3(BJ)": 0.49, "rev-vdW-DF2": 0.66, "RPBE": 1.23, "ωB97M-V on a cluster": 0.73}, "agreement": "The slab's 3 methods with dispersion agree on the sign, and span 0.17 eV, or 29% of r²SCAN+rVV10's value. RPBE, without dispersion, has the same sign as r²SCAN+rVV10.", "zero_point_term_to_add_eV": {"r²SCAN+rVV10": -0.06}}, {"quantity": "reverse barrier, with further reactions", "definition": "The energy of the saddle less that of the path's end. It isn't that of the equation as written, since other bonds have changed too (in the path's end, Ge11–H161 formed).", "eV": {"r²SCAN+rVV10": 1.05, "HSE06-D3(BJ)": 1.14, "rev-vdW-DF2": 0.95, "RPBE": 0.92, "ωB97M-V on a cluster": 1.32}, "agreement": "The slab's 3 methods with dispersion span 0.19 eV, or 18% of r²SCAN+rVV10's value.", "zero_point_term_to_add_eV": {"r²SCAN+rVV10": -0.01}}, {"quantity": "largest rise", "definition": "Each method's own largest rise from one state to a later one, between the reactants and the products, among the states that it calculated. In r²SCAN+rVV10 it's from the adsorbed complex to the saddle.", "eV": {"r²SCAN+rVV10": 1.15, "HSE06-D3(BJ)": 1.23, "rev-vdW-DF2": 1.15, "RPBE": 1.23, "ωB97M-V on a cluster": 1.4}, "agreement": "The slab's 3 methods with dispersion span 0.08 eV, or 7% of r²SCAN+rVV10's value.", "zero_point_term_to_add_eV": {"r²SCAN+rVV10": -0.07}}, {"quantity": "adsorption energy", "definition": "The energy of the adsorbed complex less that of the reactants apart. It's negative where the gas binds, before it reacts. Only places near the reacting sites were searched.", "eV": {"r²SCAN+rVV10": -0.57, "HSE06-D3(BJ)": -0.75, "rev-vdW-DF2": -0.49, "RPBE": 0.26, "ωB97M-V on a cluster": -0.67}, "agreement": "The slab's 3 methods with dispersion agree on the sign, and span 0.26 eV, or 46% of r²SCAN+rVV10's value. RPBE, without dispersion, has the opposite sign to r²SCAN+rVV10.", "zero_point_term_to_add_eV": {"r²SCAN+rVV10": 0.01}}, {"quantity": "reaction energy, with further reactions", "definition": "The energy of the path's end less that of the reactants apart. It's negative where the step releases energy. The product is the minimum in which this path ends, and may not be the lowest. It isn't that of the equation as written, since other bonds have changed too (in the path's end, Ge11–H161 formed).", "eV": {"r²SCAN+rVV10": -0.47, "HSE06-D3(BJ)": -0.65, "rev-vdW-DF2": -0.29, "RPBE": 0.31, "ωB97M-V on a cluster": -0.59}, "agreement": "The slab's 3 methods with dispersion agree on the sign, and span 0.36 eV, or 77% of r²SCAN+rVV10's value. RPBE, without dispersion, has the opposite sign to r²SCAN+rVV10.", "zero_point_term_to_add_eV": {"r²SCAN+rVV10": -0.05}}, {"quantity": "reaction energy to the lowest product found", "definition": "The same equation's energy, to the lowest product of a separate search over sites and conformers, which a learned potential proposed and DFT relaxed. No path to that product was calculated. This case's series take this value. Its route or site, before it relaxed: GeH₃ goes to the Sn atom and GeH₃ to the Ge atom. In it Ge11 is bonded to Ge160, Ge27, Ge23 and Sn12; Sn12 is bonded to Ge159, Ge24, Ge28 and Ge11; Ge159 is bonded to H166, H165, H164 and Sn12; Ge160 is bonded to H161, H162, H163 and Ge11.", "eV": {"r²SCAN+rVV10": -1.86, "HSE06-D3(BJ)": -2.07, "rev-vdW-DF2": -1.48, "RPBE": -0.97}, "agreement": "The slab's 3 methods with dispersion agree on the sign, and span 0.59 eV, or 32% of r²SCAN+rVV10's value. RPBE, without dispersion, has the same sign as r²SCAN+rVV10."}], "rate_constants": {"about": "log₁₀ of rates in s⁻¹ over one saddle at one site, by harmonic transition-state theory. Each takes its method's energies, and r²SCAN+rVV10's quantum vibrations of the atoms that the zero-point terms cover, with those under 50 cm⁻¹ raised to that. The spread is that of the methods with dispersion. It isn't the whole error, since tunnelling, other paths, anharmonic motion and the other atoms' entropy are left out. None is given where a barrier is too low for the theory, or from a molecule that the method binds by under 3kT. They haven't been checked against measurements, and aren't rates of growth or etching.", "tables": [{"of": "From the gas over the saddle. It's for a free site and an ideal gas at 1 Torr, and holds while adsorbed molecules mostly desorb again. None is given where they would mostly fill the site.", "rates": [{"celsius": 300, "log10_per_second": {"r²SCAN+rVV10": -3.5, "HSE06-D3(BJ)": -2.6, "rev-vdW-DF2": -4.2, "RPBE": -9.2, "ωB97M-V on a cluster": -4.8}, "spread_in_decades": 2.2}, {"celsius": 400, "log10_per_second": {"r²SCAN+rVV10": -2.7, "HSE06-D3(BJ)": -2.0, "rev-vdW-DF2": -3.3, "RPBE": -7.6, "ωB97M-V on a cluster": -3.8}, "spread_in_decades": 1.8}, {"celsius": 500, "log10_per_second": {"r²SCAN+rVV10": -2.1, "HSE06-D3(BJ)": -1.4, "rev-vdW-DF2": -2.6, "RPBE": -6.3, "ωB97M-V on a cluster": -3.0}, "spread_in_decades": 1.6}]}, {"of": "From the adsorbed complex over the saddle. The molecule can desorb instead, so this doesn't rank gases by how readily they react.", "rates": [{"celsius": 300, "log10_per_second": {"r²SCAN+rVV10": 3.1, "HSE06-D3(BJ)": 2.4, "rev-vdW-DF2": 3.1, "RPBE": null, "ωB97M-V on a cluster": 0.9}, "spread_in_decades": 2.2}, {"celsius": 400, "log10_per_second": {"r²SCAN+rVV10": 4.5, "HSE06-D3(BJ)": 3.9, "rev-vdW-DF2": 4.6, "RPBE": null, "ωB97M-V on a cluster": 2.7}, "spread_in_decades": 1.9}, {"celsius": 500, "log10_per_second": {"r²SCAN+rVV10": 5.6, "HSE06-D3(BJ)": 5.1, "rev-vdW-DF2": 5.6, "RPBE": null, "ωB97M-V on a cluster": 4.0}, "spread_in_decades": 1.6}]}]}, "states": {"about": "All of these are r²SCAN+rVV10's, unless a key names another method. An atom's number is its place in the cell, and a bonded neighbour is any atom within about 1.3 times the sum of the covalent radii, which at a saddle can be a mere contact. Energies count from the surface before the step, with any arriving gas far away. An imaginary wavenumber is from DFT's curvature along a direction that the optimiser's model gave, so its size is a lower limit. Stiff vibrations are the harmonic ones above 1300 cm⁻¹, of the atoms around the reacting bonds alone. Bader's charges are left out where their basins were doubtful, and on a slab with covalent bonds between like atoms, where their signs can mislead. Löwdin's are on another scale, and are too positive by the electrons that their orbitals miss, as their mean shows. A slab's gap and edges are those of the whole thin slab at its k-points, surface states and underside included, so they aren't the material's own. Those points omit Γ, so they can overstate even the slab's gap, and serve only to compare states. Where a molecule has no bound empty level, its LUMO is a state of its box. The dipole is the whole cell's, and is positive where its positive end is on top.", "in_order": [{"state": "the surface before the step", "is": "a minimum", "bonded_neighbours_Å": {"Ge11": "Ge23 2.43, Ge27 2.43, Sn12 2.73", "Sn12": "Ge28 2.71, Ge24 2.71, Ge11 2.73"}, "loewdin_charges_e": {"Ge11": 0.16, "Sn12": 0.08, "mean of all atoms": 0.03}, "gap_eV": {"r²SCAN+rVV10": 1.05, "HSE06-D3(BJ)": 1.43}, "band_edges_from_the_vacuum_eV": {"r²SCAN+rVV10": {"highest_filled": -5.06, "lowest_empty": -4.02}, "HSE06-D3(BJ)": {"highest_filled": -5.22, "lowest_empty": -3.79}}, "dipole_e_Å": 0.17}, {"state": "the arriving gas", "is": "a molecule of Ge₂H₆", "lengths_Å": {"Ge159–Ge160": 2.4}, "stiff_vibrations_per_cm": [2136, 2141, 2145, 2146, 2155, 2156], "bonded_neighbours_Å": {"Ge159": "H166 1.52, H165 1.52, H164 1.52, Ge160 2.40", "Ge160": "H162 1.52, H163 1.52, H161 1.52, Ge159 2.40"}, "loewdin_charges_e": {"Ge159": 0.28, "Ge160": 0.28, "mean of all atoms": 0.04}, "homo_lumo_gap_eV": {"r²SCAN+rVV10": 6.99, "HSE06-D3(BJ)": 7.16}}, {"state": "the adsorbed complex", "is": "a minimum off the path, the lowest that was found with the gas whole, which may lie at another site", "energy_eV": -0.57, "lengths_Å": {"Ge159–Ge160": 2.4, "H166–Ge11": 1.89, "Ge159–Ge11": 3.28}, "stiff_vibrations_per_cm": [1751, 2132, 2145, 2155, 2166, 2169], "bonded_neighbours_Å": {"Ge11": "H166 1.89, Ge23 2.45, Ge27 2.46, Sn12 2.76", "Ge159": "H165 1.52, H164 1.53, H166 1.60, Ge160 2.40", "Ge160": "H161 1.52, H163 1.52, H162 1.52, Ge159 2.40", "H166": "Ge159 1.60, Ge11 1.89"}, "loewdin_charges_e": {"Ge11": 0.13, "Ge159": 0.36, "Ge160": 0.29, "H166": -0.06, "mean of all atoms": 0.03}, "gap_eV": {"r²SCAN+rVV10": 1.4, "HSE06-D3(BJ)": 1.81}, "dipole_e_Å": 0.5, "other_bonds_since_the_reactants": "Ge11–H166 formed"}, {"state": "the path's start", "is": "a minimum", "energy_eV": -0.48, "lengths_Å": {"Ge159–Sn12": 4.42, "Ge160–Ge11": 3.23, "Ge159–Ge160": 2.4}, "other_bonds_since_the_reactants": "Ge11–H161 formed"}, {"state": "the saddle", "is": "a saddle", "energy_eV": 0.58, "lengths_Å": {"Ge159–Sn12": 2.98, "Ge160–Ge11": 2.98, "Ge159–Ge160": 2.66}, "angles_deg": {"Ge160–Ge159–Sn12": 76, "Ge159–Ge160–Ge11": 97}, "imaginary_wavenumber_per_cm": 126, "stiff_vibrations_per_cm": [1439, 1925, 1976, 2021, 2065, 2098], "bonded_neighbours_Å": {"Ge11": "H161 1.72, Ge23 2.44, Ge27 2.44, Ge160 2.98, Sn12 2.70", "Sn12": "Ge28 2.66, Ge24 2.67, Ge11 2.70, Ge159 2.98", "Ge159": "H164 1.53, H165 1.54, H166 1.55, Ge160 2.66, Sn12 2.98", "Ge160": "H162 1.55, H163 1.56, H161 1.72, Ge159 2.66, Ge11 2.98"}, "loewdin_charges_e": {"Ge11": 0.09, "Sn12": 0.13, "Ge159": 0.27, "Ge160": 0.25, "mean of all atoms": 0.03}, "gap_eV": {"r²SCAN+rVV10": 1.53, "HSE06-D3(BJ)": 1.9}, "dipole_e_Å": 0.23, "other_bonds_since_the_reactants": "Ge11–H161 formed"}, {"state": "the path's end", "is": "a minimum", "energy_eV": -0.47, "lengths_Å": {"Ge159–Sn12": 2.6, "Ge160–Ge11": 2.9, "Ge159–Ge160": 4.71}, "stiff_vibrations_per_cm": [1504, 1895, 1910, 2123, 2142, 2148], "bonded_neighbours_Å": {"Ge11": "H161 1.75, Ge23 2.45, Ge27 2.46, Ge160 2.90, Sn12 2.68", "Sn12": "Ge159 2.60, Ge28 2.62, Ge24 2.62, Ge11 2.68", "Ge159": "H165 1.52, H164 1.52, H166 1.53, Sn12 2.60", "Ge160": "H163 1.58, H162 1.58, H161 1.68, Ge11 2.90"}, "loewdin_charges_e": {"Ge11": 0.13, "Sn12": 0.25, "Ge159": 0.22, "Ge160": 0.05, "mean of all atoms": 0.03}, "gap_eV": {"r²SCAN+rVV10": 1.77, "HSE06-D3(BJ)": 2.16}, "dipole_e_Å": 0.07, "other_bonds_since_the_reactants": "Ge11–H161 formed"}]}, "structures": {"about": "Positions in Å of the reacting groups and the atoms that hold them, with the vacuum along +z. The slab is periodic in its plane, so two bonded atoms may be printed a cell apart. The minima and saddles are r²SCAN+rVV10's.", "the path's start": "Ge11 8.92 8.00 15.13; Sn12 11.55 7.99 16.01; Ge23 8.09 5.96 14.06; Ge24 11.90 6.07 14.14; Ge27 8.09 10.04 14.05; Ge28 11.90 9.93 14.15; Ge159 8.97 9.80 19.11; Ge160 7.90 7.85 18.18; H161 7.72 8.10 16.62; H162 8.69 6.56 18.30; H163 6.46 7.63 18.63; H164 7.91 10.86 19.35; H165 9.63 9.41 20.42; H166 10.02 10.31 18.13", "the saddle": "Ge11 8.78 8.00 15.17; Sn12 11.41 8.00 15.77; Ge23 8.08 5.94 14.07; Ge24 11.91 5.98 14.11; Ge27 8.09 10.06 14.06; Ge28 11.91 10.01 14.11; Ge159 11.13 9.07 18.54; Ge160 8.86 7.74 18.14; H161 8.01 8.14 16.70; H162 9.19 6.27 17.77; H163 7.53 7.64 18.97; H164 10.39 10.39 18.79; H165 11.26 8.27 19.84; H166 12.58 9.53 18.25", "the path's end": "Ge11 8.64 7.99 15.35; Sn12 11.31 8.01 15.57; Ge23 8.09 5.97 14.07; Ge24 11.91 5.93 14.08; Ge27 8.10 10.01 14.06; Ge28 11.92 10.07 14.07; Ge159 12.10 8.01 18.04; Ge160 7.44 7.38 17.92; H161 7.94 8.57 16.84; H162 8.69 6.46 17.62; H163 6.50 6.66 16.88; H164 11.43 9.15 18.80; H165 11.74 6.69 18.71; H166 13.62 8.20 18.10"}, "notes_on_the_results": {"doubts": ["At the path's end one of a fragment's own H atoms bridges to its site. The equation's product has no such bridge, and the way on to it wasn't calculated.", "By the path's end, Ge11–H161 formed too. The equation doesn't show that, and the energies include it."]}, "run_times": ["relaxations with the learned potential PET-MAD and D3(BJ) (158 atoms): 48 s on 8 vCPUs (AMD EPYC).", "r²SCAN+rVV10 relaxation in our DFT code, with the learned potential PET-MAD choosing the steps, 8 runs (158 to 166 atoms): 99 to 602 s each on 16 vCPUs (AMD EPYC, Intel Xeon).", "r²SCAN+rVV10 single point in our DFT code, with a search for lower electronic states, 11 runs (158 to 166 atoms): 179 to 1,077 s each on 16 vCPUs (AMD EPYC, Intel Xeon).", "search for the step's paths with the learned potential PET-MAD and D3(BJ) (166 atoms): 3,523 s on 16 vCPUs (Intel Xeon).", "r²SCAN+rVV10 relaxation of a molecule in our DFT code, with the learned potential PET-MAD choosing the steps (8 atoms): 21 s on 8 vCPUs (AMD EPYC).", "r²SCAN+rVV10 single point of a molecule in our DFT code, with a search for lower electronic states (8 atoms): 20 s on 8 vCPUs (AMD EPYC).", "r²SCAN+rVV10 search for saddles and their ends in our DFT code, with the learned potential PET-MAD choosing the steps (166 atoms): 3,892 s on 16 vCPUs (Intel Xeon).", "rev-vdW-DF2 single point of a molecule in our DFT code, with a search for lower electronic states (8 atoms): 14 s on 8 vCPUs (AMD EPYC).", "RPBE single point of a molecule in our DFT code, with a search for lower electronic states (8 atoms): 6 s on 8 vCPUs (AMD EPYC).", "HSE06-D3(BJ) single point of a molecule in our DFT code, with a search for lower electronic states (8 atoms): 18 s on 8 vCPUs (AMD EPYC).", "rev-vdW-DF2 single point in our DFT code, with a search for lower electronic states, 2 runs (158 to 166 atoms): 402 to 657 s each on 16 vCPUs (Intel Xeon).", "RPBE single point in our DFT code, with a search for lower electronic states, 2 runs (158 to 166 atoms): 254 to 321 s each on 16 vCPUs (Intel Xeon).", "HSE06-D3(BJ) single point in our DFT code, with a search for lower electronic states, 2 runs (158 to 166 atoms): 40 to 46 s each on one H100.", "rev-vdW-DF2 single points on 3 structures in our DFT code, with a search for lower electronic states (166 atoms): 1,671 s on 16 vCPUs (Intel Xeon).", "RPBE single points on 3 structures in our DFT code, with a search for lower electronic states (166 atoms): 565 s on 16 vCPUs (AMD EPYC).", "HSE06-D3(BJ) single points on 3 structures in our DFT code, with a search for lower electronic states (166 atoms): 140 s on one H100.", "r²SCAN+rVV10 force constants by finite differences in our DFT code, 4 runs (158 to 166 atoms): 1,089 to 5,527 s each on 16 vCPUs (AMD EPYC, Intel Xeon).", "r²SCAN+rVV10 force constants by finite differences in our DFT code (8 atoms): 106 s on 8 vCPUs (AMD EPYC).", "search for the lowest product with the learned potential PET-MAD and D3(BJ) (166 atoms): 256 s on 16 vCPUs (Intel Xeon).", "ωB97M-V single point in our DFT code, with a search for lower electronic states (166 atoms): 131 s on one H100.", "single points of a molecule or a capped cluster in HSE06-D3(BJ), ωB97M-V, r²SCAN+rVV10, in a triple-zeta basis, in our DFT code, 2 runs (8 to 21 atoms): 7 to 44 s each on 8 vCPUs (AMD EPYC, AMD EPYC 9755).", "single points of a molecule or a capped cluster in HSE06-D3(BJ), ωB97M-V, r²SCAN+rVV10, in a triple-zeta basis, in our DFT code, 3 runs (29 atoms): 33 to 49 s each on 16 vCPUs (AMD EPYC, Intel Xeon 6975P-C)."]}